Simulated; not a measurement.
{"formula": "MnFeCo2", "space_group": "P4/mmm", "property": "electric field gradients and quadrupole couplings", "method": {"name": "r²SCAN", "program": "dft", "known_error": "In our tests on 74 crystals, none a known magnet or with a U, 83 quadrupole couplings lay typically 10% from the measured ones, but small ones can be far off, and in four salts with nearly degenerate d orbitals Fe's Mössbauer splittings were mostly 1.6 to 3 times too large."}, "notes": ["The gradients are for atoms at rest. Vzz is the tensor's principal value of largest size. A coupling is the size of eQVzz/h, for the isotope's tabulated quadrupole moment Q (Stone, IAEA, INDC(NDS)-0833, 2021).", "The gradients are those of the magnetic state, whose order, uneven filling of the orbitals or slight distortion can give a site a gradient or an asymmetry that the structure's symmetry forbids. Where it makes a site's atoms differ, the largest is given. An NQR line leaves out the hyperfine field of that order, which would split it.", "The remaining notes are on the crystal's structure and ground state.", "r²SCAN puts the magnetic metals Cr, Fe and Co too low in energy beside many of their compounds, so one that has been made can seem unstable, most of all where that element is among its competing phases.", "r²SCAN can give a metal moments that are too large, or that the real one lacks, and can choose the wrong order."], "caution": "Some of these results are doubtful; see the notes after them.", "structure": {"cell": {"a": 2.845, "c": 5.706}, "sites": [["Mn", "1a", 0, 0, 0], ["Fe", "1b", 0, 0, 0.5], ["Co", "2h", 0.5, 0.5, 0.2588]], "relaxed_in": "r²SCAN", "starting_structure": "a guess, made by putting other elements into another crystal's structure, and relaxing or resizing it with learned potentials"}, "values": {"sites": {"Mn": {"Vzz_1e21_V_per_m2": 0.26, "asymmetry": 0.0, "isotope": "55Mn", "quadrupole_coupling_size_MHz": 2.04, "highest_NQR_line_MHz": 0.611}, "Fe": {"Vzz_1e21_V_per_m2": -0.38, "asymmetry": 0.0}, "Co": {"Vzz_1e21_V_per_m2": -0.1, "asymmetry": 0.0, "Vzz_axis": "along c", "isotope": "59Co", "quadrupole_coupling_size_MHz": 0.988, "highest_NQR_line_MHz": 0.212}}}, "ground_state": {"method": "r²SCAN", "program": "dft", "energy_above_hull_meV_per_atom": 19, "magnetic_order": "ferromagnetic"}, "notes_on_the_results": {"notes": ["By Löwdin's projections, Co's d orbitals hold 7.83 electrons, and dxy + dx²−y² − (dxz + dyz)/2 − dz² is −0.01, with z along the axis of Vzz. These counts move charge from anions to cations, so they compare only between sites with like neighbours, and to about 0.03 electron. A positive imbalance makes Vzz more positive, but uneven p orbitals, which aren't counted, often outweigh it.", "At Mn and Fe, a coarser mesh of k-points may change the gradient by up to a quarter, or by 0.04 × 10²¹ V/m² where it is small."]}, "run_times": {"this_property": ["r²SCAN single point with electric field gradients, 2 runs (4 atoms, spin-polarised): 35 s (8,000 k-points) and 74 s (21,866 k-points) on 16 vCPUs (AMD EPYC).", "r²SCAN single point (4 atoms, 4,536 k-points, spin-polarised): 43 s on 4 vCPUs (AMD EPYC).", "Together these used 32 vCPU-minutes."]}}